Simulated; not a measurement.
{"formula": "Ta2Ru3Pt2", "space_group": "C2/m", "property": "Mössbauer parameters", "of": {"nucleus": "99Ru"}, "method": {"name": "r²SCAN", "program": "dft", "known_error": "In our tests its isomer shifts missed 11 measured ones by 0.06 mm/s on average, of a range of 1.9."}, "notes": ["The parameters are for atoms at rest. Velocities are for the γ ray of 89.4 keV. The coupling is eQVzz, for the excited level's tabulated quadrupole moment Q of +231 mb (Stone, IAEA, INDC(NDS)-0833, 2021). A site's number counts its element's sites in the structure's order.", "The isomer shift is against Ru metal, from the density at the nucleus by a straight line that is fitted to the measured shifts of 11 sites. Four of those are complex ions, which we calculated in salts of our own choice. We haven't compared this nucleus's calculated couplings with measured ones.", "Spin–orbit coupling is left out, which can move the gradients at and beside Ta and Pt. In our tests it moved some heavy elements' by next to nothing, and Bi's in Bi₂Se₃ by over half."], "values": {"sites": {"Ru1": {"isomer_shift_mm_per_s": -0.05, "quadrupole_coupling_mm_per_s": -0.44, "Vzz_1e21_V_per_m2": -5.72, "asymmetry": 0.32, "Vzz_axis": "at 89° to its shortest bond (to Ta)"}, "Ru2": {"isomer_shift_mm_per_s": -0.09, "quadrupole_coupling_mm_per_s": -0.19, "Vzz_1e21_V_per_m2": -2.43, "asymmetry": 0.69, "Vzz_axis": "at 53° to its shortest bond (to Ta)"}}, "mean_isomer_shift_mm_per_s": -0.08}, "structure": {"cell": {"a": 8.784, "b": 3.914, "c": 6.213, "beta": 98.64}, "sites": [["Ta", "4i", 0.4217, 0, 0.2671], ["Ru", "2a", 0, 0, 0], ["Ru", "4i", 0.2889, 0, 0.8637], ["Pt", "4i", 0.1425, 0, 0.4263]], "relaxed_in": "r²SCAN", "starting_structure": "a calculated one from the Alexandria database"}, "ground_state": {"method": "r²SCAN", "program": "dft", "energy_above_hull_meV_per_atom": 101, "magnetic_order": "none"}, "notes_on_the_results": {"notes": ["By Löwdin's projections, Ru1's d orbitals hold 7.26 electrons, and dxy + dx²−y² − (dxz + dyz)/2 − dz² is −0.02, with z along the axis of Vzz; Ru2's d orbitals hold 7.30 electrons, and dxy + dx²−y² − (dxz + dyz)/2 − dz² is −0.03, with z along the axis of Vzz. These counts move charge from anions to cations, so they compare only between sites with like neighbours, and to about 0.03 electron. A positive imbalance makes Vzz more positive, but uneven p orbitals, which aren't counted, often outweigh it."]}, "run_times": {"this_property": ["r²SCAN single point with electric field gradients, 2 runs (7 atoms): 17 s (1,920 k-points) and 29 s (4,032 k-points) on 16 vCPUs (AMD EPYC).", "r²SCAN single point (7 atoms, 864 k-points): 14 s on 16 vCPUs (AMD EPYC).", "Together these used 16 vCPU-minutes."]}}